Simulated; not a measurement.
{"formula": "C8H8HgN4S2", "space_group": "Fdd2", "property": "Bader charges", "method": {"name": "r²SCAN+rVV10, with Bader's analysis of the density", "program": "our DFT code", "known_error": "In our tests on over 100 crystals, our DFT code's and VASP's mean charges of an element differed by 0.01 e in the median, and by about 0.3 e at most, in perchlorates, where our DFT code's match a calculation with all the electrons."}, "notes": ["Sites are numbered by element in the order of the structure's list, and are given only where an element's atoms differ by 0.05 e or more.", "A Bader charge is not an oxidation state: in a salt it's usually smaller, and in an alloy it also counts how the atoms share the space.", "Our own script averages the atoms' charges, and gives any maximum of the density on a bond between two like atoms of a non-metal or metalloid to those atoms.", "The values leave out spin–orbit coupling.", "The remaining notes are on the crystal's structure and ground state.", "The gap in r²SCAN+rVV10 is typically 20 to 30% too narrow, by our tests."], "values": {"mean_charges_e": {"Hg": 0.83, "C": 0.42, "N": -1.31, "H": 0.06, "S": 0.26}, "charges_of_unlike_sites_e": {"C1": 0.57, "C2": 0.55, "C3": 0.59, "C4": -0.03, "H1": 0.07, "H2": 0.1, "H3": 0.03, "H4": 0.05}, "mean_basin_volumes_Å3": {"Hg": 21.6, "C": 9.4, "N": 17.7, "H": 6.1, "S": 28.7}}, "structure": {"cell": {"a": 12.653, "b": 21.055, "c": 8.245}, "sites": [["Hg", "8a", 0, 0, -0.0009], ["C", "16b", 0.0394, 0.0492, 0.5753], ["C", "16b", 0.041, 0.048, 0.4061], ["C", "16b", 0.049, 0.1738, 0.132], ["C", "16b", 0.0802, 0.1049, 0.6666], ["N", "8a", 0, 0, 0.3223], ["N", "8a", 0, 0, 0.6584], ["N", "16b", 0.0368, 0.128, 0.0544], ["H", "16b", 0.0198, 0.1229, 0.7491], ["H", "16b", 0.0752, 0.0868, 0.338], ["H", "16b", 0.1039, 0.1427, 0.5842], ["H", "16b", 0.1022, 0.341, 0.9913], ["S", "16b", 0.058, 0.2381, 0.2468]], "relaxed_in": "r²SCAN+rVV10", "starting_structure": "a measured one from the Crystallography Open Database"}, "ground_state": {"method": "r²SCAN+rVV10", "program": "our DFT code", "energy_above_hull_meV_per_atom": 250, "magnetic_order": "none"}, "run_times": {"this_property": ["Our DFT code, r²SCAN+rVV10 single point with Bader charges (46 atoms, 75 k-points): 34 s on 16 vCPUs (AMD EPYC)."]}}